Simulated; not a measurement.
{"step": "Mo(N(CH3)2)4* → Mo(N(CH3)2)3* + N(CH3)2*", "covered_by": "NH*, 8 in the cell, or 4.6 a nm²", "face": "Mo(110)", "about": "Part of a network of reactions for the thermal atomic layer deposition of Mo on itself. The slab was cut from the crystal at rev-vdW-DF2's lattice (a = 3.149 Å), and is 6.7 Å thick, with its lowest 50% of atoms held. In rev-vdW-DF2's tests of this slab with Cl, CO and an adatom, a finer k-mesh than the energies' moved an energy of adsorption by up to 0.03 eV (1.5%), a wider cell (where the site was the same) by 0.02 eV (0.8%), and more held layers by 0.02 eV (0.9%), where the percentages are of those energies' mean size. ", "method": "Plane-wave PAW DFT in our DFT code. rev-vdW-DF2 made the structures and vibrations, from starts that learned potentials proposed, and r²SCAN+rVV10, optB88-vdW and RPBE are single points on those structures. optB88-vdW is close kin to rev-vdW-DF2, so their agreement shows little. RPBE has no dispersion, so it binds large fragments too weakly, to the slab and to each other. A star marks what is adsorbed. Energies are electronic, with no zero-point energy unless they say so. PET-MAD ran with D3 dispersion. The slab is Mo100, with its lowest 50 atoms held, in a cell of 1.75 nm² by 25 Å, with a dipole correction. Its k-mesh is 2×2 shifted for structures and 3×3 for energies, which are extrapolated from a Gaussian smearing of 0.2 eV. Each energy had a search for lower electronic states. rev-vdW-DF2's also tested for a magnet, and the other methods have spin only where it found one. In a bond or a structure the slab's atoms are marked (s) and the layer's (l), and z is from the slab's highest atom under the layer alone. Atoms count as bonded within 1.22 times the sum of their covalent radii plus 0.1 Å, and hollows of different stacking aren't told apart. Wavenumbers are with the slab held still, so by the reduced mass the stretch of a bond to one of its atoms is too low, by up to about half where that atom is much the lighter. The layer is held still too, so the stretch of a heavy atom's bond to one of its light atoms can be several times too low. The layer's copies are spectators, and whatever the equation names is added to them. Every structure has that same count, which stay whole on the slab but are arranged anew, and its energy is taken against the layer alone, as its own search arranged it, which needn't be the lowest way. What is added can squeeze the spectators into the rest of a small cell, which can cost more than on a wide face at this coverage. Only a metal atom that is added, bare or in a complex, may bond to spectators, and not if one of its ligands is their like. Any other bond to one counts as another species, and so as another step. Whether such a layer would form, or last at a process's temperature, isn't tested here. Each reactant and product is at its lowest found, in a cell of its own with the whole layer. But Mo(N(CH3)2)4* was sought by landing the free molecule, so a lower form may lie behind a barrier. A path may pass through such a form, and the values still count from the given one.", "the_layer_alone_in_rev-vdW-DF2": {"copies_by_their_bonds": {"N to 3 Mo": 6, "N to 4 Mo": 2}}, "search": "The learned potential PET-MAD began 18 scans and 40 guesses with the bonds half made, tried tops in 64 further arrangements of the spectators, and refined the lowest. DFT tried 3 of its lowest paths, and a lower one may exist. Moves between sites, of the spectators too, are taken to be faster than the step.", "known_errors": ["Against 15 barriers of small molecules on Ru, Rh, Ir and NiAl, derived from measurements (three are those of functionals that match molecular beams, one of them RPBE), the mean absolute error was 0.41 eV (46% of the mean size) in rev-vdW-DF2, 0.50 (55%) in r²SCAN+rVV10, 0.35 (39%) in optB88-vdW and 0.16 (18%) in RPBE. On average rev-vdW-DF2 put the 7 from the gas 0.56 eV (77%) too low, the 5 splittings on the surface 0.29 eV (31%) too low and the 3 recombinations 0.28 eV (22%) too high. In rev-vdW-DF2, 29 differences between them of over 0.2 eV (0.87 on average) were 58% off, and 86% had the right sign. So rev-vdW-DF2 missed our pass mark (0.2 eV and 25%, with differences under 50% off and 85% right in sign). RPBE met it. Trends between faces are barely tested. No measured case had a halogen, a precursor or a large ligand, or was on Mo or a silicide.", "In all 26 whole reactions that were checked against tabulated enthalpies (of metal halides, carbonyls and RuO₄), all four methods put the way from the gaseous precursor to the film too far uphill, by a mean 1.6 to 1.9 eV a molecule (47% to 57% of the mean size). Their spread doesn't show this error, and how it's shared among the steps is unknown.", "That check is of clean faces. Among spectators only two values were checked, water's binding among O on Ru and CO's barrier to burning among O on Rh (with 0.44 of a layer, against the measured 0.5), and the mean absolute error was 0.18 eV (20% of the mean size) in rev-vdW-DF2, 0.33 (37%) in r²SCAN+rVV10, 0.18 (21%) in optB88-vdW and 0.27 (30%) in RPBE. These are too few for a pass.", "A lower arrangement may exist. A fragment that is no step's reactant has seldom had such a start.", "Of 161 random states and tops on covered faces, a search twice as long from another seed found one lower by over 0.1 eV for 29 (18%), by 1.12 eV at most, and only a higher one for 25. It found one for 1 of the 2 that had none.", "In 14 random cases with no spin in the narrower cells, VASP's r²SCAN+rVV10 gave the saddles' heights over their two ends within 0.008 eV of this program's on average (1.0% of their mean size), and 0.04 eV at worst."], "outcome": "The top is a saddle that was converged on DFT's forces, with a negative curvature along its mode. DFT relaxations from its two sides gave the structures before and after it. Those could stop at 0.05 eV/Å, so either may be a shelf and no true minimum.", "top_above_the_reactants_eV": {"covered": {"rev-vdW-DF2": 0.02, "r²SCAN+rVV10": 0.0, "optB88-vdW": -0.02}, "clean": {"rev-vdW-DF2": 0.05, "r²SCAN+rVV10": 0.05, "optB88-vdW": 0.04, "RPBE": -0.04}}, "top_above_the_free_molecule_eV": {"covered": {"rev-vdW-DF2": -2.89, "r²SCAN+rVV10": -3.16, "optB88-vdW": -2.95, "RPBE": 0.74, "range": "3.90 eV, 160% of their mean size (0.27 eV without RPBE)", "signs": "differ, but only by RPBE's"}, "clean": {"rev-vdW-DF2": -3.96, "r²SCAN+rVV10": -4.35, "optB88-vdW": -3.94, "RPBE": -0.52}}, "rise_of_the_top_from_the_clean_face_eV": {"rev-vdW-DF2": 1.06, "r²SCAN+rVV10": 1.19, "optB88-vdW": 0.98, "RPBE": 1.26, "range": "0.28 eV, 25% of their mean size (0.21 eV without RPBE)", "signs": "agree"}, "entrance": "PET-MAD pressed the molecule through the layer onto the slab and lifted it off in several ways, and DFT relaxed only the highest point of the lowest one or two, with the height of its centre held and springs that keep its bonds from stretching far, which can raise it. A point whose layer then moved by over 0.8 Å is passed over, so the easiest way in may be lower. It lay 3.8 Å from the slab, and at -0.42 eV against the free molecule in rev-vdW-DF2. So no clear barrier over the gas was seen, but the potential may hide one further in. The layer moved by up to 0.4 Å in that relaxation, so a point further in may lie higher.", "rates": {"about": "By transition-state theory, at kT/h over the highest in free energy of the top and the two sides, with no tunnelling, diffusion or count of equivalent paths. Where two fragments meet, a constant is per site, and is to be multiplied by both coverages. The adsorbate's atoms vibrate harmonically on a rigid slab, with imaginary modes and those under 50 cm⁻¹ raised to that, which understates the entropy of what is loosely bound. They leave out the layer's own vibrations and the entropy of its arrangements. The products apart have no energy here, so no rise to them is counted.", "°C": [200, 300, 400], "forward": {"rev-vdW-DF2_zero_point_change_to_the_top_eV": 0.02, "rev-vdW-DF2_prefactor_over_the_top_at_300_°C_per_s": "2.1e+12", "log10_rate_constant_per_s": {"rev-vdW-DF2": [11.9, 11.9, 12.0], "r²SCAN+rVV10": [12.1, 12.1, 12.1], "optB88-vdW": [12.4, 12.4, 12.4], "RPBE": [9.4, 9.9, 10.3], "range": [3.0, 2.5, 2.1], "range_without_RPBE": [0.5, 0.5, 0.4]}}, "from_the_gas": {"about": "Of an ideal gas that is trapped at every collision, and then either leaves or takes this step, on 15 sites a nm². It assumes a free way to where the path begins, which may be a ready hole in the layer, so the real chance may be orders of magnitude lower.", "collisions_per_site_and_s_at_10_Pa": [4900.0, 4400.0, 4100.0], "log10_chance_per_collision_if_the_way_in_is_free": {"rev-vdW-DF2": [0.0, 0.0, 0.0], "r²SCAN+rVV10": [0.0, 0.0, 0.0], "optB88-vdW": [0.0, 0.0, 0.0], "RPBE": [-18.1, -16.6, -15.5], "range": [18.1, 16.6, 15.5], "range_without_RPBE": [0.0, 0.0, 0.0]}}}, "in_rev-vdW-DF2": {"apart": {"Mo(N(CH3)2)4*": "Mo to 3 Mo; N to 1 Mo (×3)"}, "along_the_path": {"before": {"eV_against_the_top_on_the_structures_mesh": -0.06, "parting_Mo1–N6_Å": 2.39, "bonded": "Mo to 4 Mo; N to 1 Mo (×3)"}, "top": {"eV_against_the_top_on_the_structures_mesh": 0.0, "parting_Mo1–N6_Å": 2.9, "bonded": "Mo to 4 Mo; N to 1 Mo (×3)"}, "after": {"eV_against_the_top_on_the_structures_mesh": -0.69, "parting_Mo1–N6_Å": 4.11, "bonded": "Mo to 3 Mo; H to 1 Mo; N to 2 Mo; N to 1 Mo (×2)"}}, "at_the_top": {"bonds_to_the_slab_Å": {"Mo1–Mo(s)": [2.59, 2.78, 2.85, 3.24], "N6–Mo(s)": [2.12], "N24–Mo(s)": [2.22], "N33–Mo(s)": [2.22]}, "own_bonds_Å": {"C2–N6": 1.47, "N6–C7": 1.47, "Mo1–N15": 2.0, "C11–N15": 1.45, "N15–C16": 1.44, "Mo1–N24": 2.15, "C20–N24": 1.47, "N24–C25": 1.47, "Mo1–N33": 2.19, "C29–N33": 1.48, "N33–C34": 1.48}, "bader_charge_e": -1.02, "bader_charges_e": {"Mo1": 1.04, "C2": 0.3, "N6": -1.06, "C7": 0.31, "C11": 0.32, "N15": -1.05, "C16": 0.34, "C20": 0.3, "N24": -1.1, "C25": 0.29, "C29": 0.3, "N33": -1.07, "C34": 0.3}, "work_function_eV": {"the_layer_alone": 3.69, "with_it": 3.02}, "wavenumbers_cm-1": "70i 63 66 76 86 91 118 129 150 152 158 176 185 190 205 207 217 224 234 237 240 250 257 278 292 306 313 325 340 382 401 404 442 445 467 501 518 533 571 899 904 906 913 983 985 989 1032 1046 1054 1056 1059 1075 1085 1093 1097 1101 1108 1111 1146 1161 1165 1168 1217 1342 1348 1360 1371 1376 1377 1383 1388 1391 1393 1396 1399 1408 1412 1416 1420 1423 1425 1431 1436 1442 1451 1453 1481 2780 2790 2820 2830 2830 2836 2847 2850 2853 2854 2858 2868 2878 2881 2890 2897 2904 2913 2932 2957 2992 3002 3081 3113", "to_the_nearest_spectators_Å": ["H32–H(l) 2.24", "H27–H(l) 2.30", "H36–N(l) 2.55"], "structure_Å": "Mo1 0.00 0.00 2.13; C2 3.42 -0.32 2.60; H3 3.19 0.64 2.09; H4 3.28 -0.12 3.69; H5 4.49 -0.58 2.45; N6 2.54 -1.40 2.14; C7 2.86 -2.53 3.02; H8 2.52 -2.35 4.06; H9 2.43 -3.47 2.66; H10 3.96 -2.68 3.05; C11 0.69 0.48 4.74; H12 0.11 1.17 5.39; H13 1.60 0.18 5.30; H14 0.07 -0.43 4.61; N15 1.02 1.09 3.46; C16 1.79 2.29 3.62; H17 1.22 3.08 4.16; H18 2.07 2.69 2.63; H19 2.72 2.11 4.20; C20 -2.39 -1.98 2.71; H21 -3.06 -1.35 2.10; H22 -2.75 -3.03 2.66; H23 -2.47 -1.64 3.76; N24 -1.01 -1.90 2.20; C25 -0.27 -2.93 2.94; H26 0.68 -3.14 2.44; H27 -0.86 -3.87 2.96; H28 -0.07 -2.64 3.99; C29 -2.92 1.09 3.07; H30 -2.67 0.94 4.14; H31 -3.60 1.96 3.00; H32 -3.47 0.22 2.71; N33 -1.71 1.36 2.27; C34 -1.30 2.70 2.73; H35 -1.19 2.72 3.84; H36 -0.34 2.99 2.29; H37 -2.07 3.45 2.46; Mo(s) -0.77 -1.74 0.00; Mo(s) -1.63 0.96 0.09; Mo(s) 1.98 -1.60 0.12; Mo(s) 1.03 0.91 -0.07; H(l) -5.61 -0.21 2.17; H(l) -0.24 -5.96 2.22; N(l) 0.54 5.13 1.22"}}, "notes": ["Where a top lies below the reactants or the products, the barrier is only the rise to the higher of those.", "In RPBE the reactant lies above the free molecule at this structure, so barriers and rates from that state mean little there."], "doubts": ["Some of these results are doubtful; see the notes after them."], "notes_on_the_results": {"doubts": ["In rev-vdW-DF2 1 of 4 starts of Mo(N(CH3)2)4* on the clean face didn't stay as they were. The lowest of those became Mo(N(CH3)2)3* + N(CH3)2*, 0.15 eV above the given state, which may be short-lived."]}, "run_times": ["a search for a fragment's layers with the learned potential PET-MAD (158 atoms): 1,638 s on 16 vCPUs (AMD EPYC).", "anneals by molecular dynamics, and relaxations with a learned potential, and not DFT (116 atoms): 90 s on one shared H100.", "relaxations with a learned potential, and not DFT (116 atoms): 1 s on one shared H100.", "rev-vdW-DF2 relaxation of a slab in our DFT code, 4 runs (116 atoms): 128 to 155 s each on 16 vCPUs (AMD EPYC).", "rev-vdW-DF2 single point on a slab in our DFT code, with a search for lower electronic states, 3 runs (116 atoms): 83 to 622 s each on 16 vCPUs (AMD EPYC).", "a search for a fragment's poses with the learned potential PET-MAD (137 atoms): 849 s on 16 vCPUs (AMD EPYC).", "a search for a step's saddles with the learned potential PET-MAD, 2 runs (137 to 153 atoms): 1,528 to 2,006 s each on 16 vCPUs (AMD EPYC).", "a search for a fragment's poses among spectators with the learned potential PET-MAD (153 atoms): 1,274 s on 16 vCPUs (AMD EPYC).", "rev-vdW-DF2 search for a saddle and its ends in our DFT code, with the learned potential PET-MAD choosing the steps (153 atoms): 2,411 s on 16 vCPUs (AMD EPYC).", "r²SCAN+rVV10 single point on a slab in our DFT code, with a search for lower electronic states, 2 runs (116 to 153 atoms): 347 to 386 s each on 16 vCPUs (AMD EPYC).", "optB88-vdW single point on a slab in our DFT code, with a search for lower electronic states, 2 runs (116 to 153 atoms): 137 to 520 s each on 16 vCPUs (AMD EPYC, Intel Xeon).", "RPBE single point on a slab in our DFT code, with a search for lower electronic states, 2 runs (116 to 153 atoms): 105 to 217 s each on 16 vCPUs (AMD EPYC, Intel Xeon).", "a run of our DFT code that needed more memory (153 atoms): 383 s on 16 vCPUs (AMD EPYC).", "rev-vdW-DF2 single point on a slab in our DFT code, with a search for lower electronic states (153 atoms): 897 s on 32 vCPUs (Intel Xeon).", "rev-vdW-DF2 force constants of an adsorbate by finite differences in our DFT code, 7 runs (153 atoms): 1,099 to 2,586 s each on 16 vCPUs (AMD EPYC, Intel Xeon)."]}